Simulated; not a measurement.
{"formula": "PrNi2Ge2", "space_group": "I4/mmm", "property": "Bader charges", "method": {"name": "r²SCAN, with Bader's analysis of the density", "program": "our DFT code", "known_error": "In our tests on ten compounds of lanthanides with 4f in the core, our DFT code's charge on the lanthanide was 0.03 to 0.08 e higher than VASP's, and no other element's differed by more."}, "notes": ["A Bader charge is not an oxidation state: in a salt it's usually smaller, and in an alloy it also counts how the atoms share the space.", "Our own script averages the atoms' charges, and gives any maximum of the density on a bond between two like atoms of a non-metal or metalloid to those atoms.", "Electrons between the atoms, as in an electride, count as an atom's unless the density has a maximum there.", "The remaining notes are on the crystal's structure and ground state.", "Pr is calculated as trivalent, with its 4f electrons held in the core, so their moment and levels are left out. Its PAW file is pslibrary's, regenerated with an added f projector that was set by agreement with VASP."], "structure": {"cell": {"a": 4.138, "c": 9.866}, "sites": [["Pr", "2a", 0, 0, 0], ["Ni", "4d", 0, 0.5, 0.25], ["Ge", "4e", 0, 0, 0.3659]], "relaxed_in": "r²SCAN", "starting_structure": "a measured one from the Crystallography Open Database"}, "values": {"mean_charges_e": {"Pr": 1.58, "Ni": -0.32, "Ge": -0.46}, "mean_basin_volumes_Å3": {"Pr": 19.6, "Ni": 14.0, "Ge": 18.4}}, "ground_state": {"method": "r²SCAN", "program": "our DFT code", "energy_above_hull_meV_per_atom": 0, "magnetic_order_without_4f_moments": "none"}, "run_times": {"this_property": ["Our DFT code, r²SCAN single point with Bader charges (5 atoms, 1,125 k-points): 16 s on 4 vCPUs (AMD EPYC)."]}}